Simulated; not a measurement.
{"formula": "ZnTiO3", "space_group": "R3c", "property": "surface energy and band edges", "of": {"face": "(1 1 -2 0)", "termination": "half a plane of O, with half a plane of O at 0.65 Å and O at 0.98 Å beneath it as cut"}, "method": {"name": "r²SCAN on a slab, with HSE06 for the band edges that are marked so", "program": "dft", "known_error": "In our tests on ten faces, ionisation energies were on average 0.4 eV off in HSE06 and 0.8 in r²SCAN, and up to 1.1 and 1.7 too low (MgO), and seven faces' affinities 0.3 and 0.4 eV off on average, and up to 0.9 and 1.2; the surface energy is untested."}, "notes": ["The cut isn't flat, but goes round some atoms.", "The cut breaks 19.8 Zn–O (2.01 to 2.24 Å) and 9.9 Ti–O (2.12 Å) bonds per nm², for the two new faces together.", "The slab is bare and stoichiometric. A learned potential (PET-OMat) chose its cut and starting positions, from which r²SCAN relaxed it, with its middle held. A reconstruction may have been missed.", "The remaining notes are on the crystal's structure and ground state.", "A real form can lie above another if it is made at high pressure or temperature. DFT can also misrank two forms, as r²SCAN puts rutile above anatase, and hcp Co above bcc.", "In a wide-gap oxide of Ti, V, Nb, Ta, Mo or W, the gap in r²SCAN is typically 0 to 15% below the measured edge of absorption, by our tests."], "caution": "Some of these results are doubtful; see the notes after them.", "values": {"surface_energy_J_per_m2": 1.36, "ionisation_energy_eV": 6.85, "electron_affinity_eV": 3.57, "ionisation_energy_hse06_eV": 7.61, "electron_affinity_hse06_eV": 3.04, "gap_at_face_eV": 3.28, "tensile_surface_stress_averaged_over_directions_N_per_m": 3.7, "outer_atoms_move_out_from_slab_middle_A": {"O": -0.69}}, "structure": {"cell": {"a": 5.084, "c": 13.745}, "sites": [["Zn", "6a", 0, 0, 0], ["Ti", "6a", 0, 0, 0.2206], ["O", "18b", 0.0431, 0.3434, 0.2833]], "relaxed_in": "r²SCAN", "starting_structure": "a calculated one from the Materials Project", "slab": {"atoms": 70, "thickness_A": 17.8, "surface_cell": {"a": 5.44, "b": 7.45, "gamma": 84.7}}}, "ground_state": {"method": "r²SCAN", "program": "dft", "energy_above_hull_meV_per_atom": 35, "magnetic_order": "none"}, "notes_on_the_results": {"notes": ["Relaxing forms new Zn–O bonds of 2.01 Å in place of severed ones.", "It moves O atoms by up to 1.6 Å, so the values are of a face that has rearranged, and may no longer end as it was cut.", "Another cut of this face gives 1.36 J/m².", "The remaining notes are on the crystal's structure and ground state.", "Another structure of this formula, one from the Materials Project in space group R-3, lies 26 meV per atom below the crystal."]}, "run_times": {"this_property": ["The learned potential PET-OMat, first guess at the structure, which DFT may not use (10 atoms): 9 s on 4 vCPUs (Intel Xeon).", "The learned potential PET-OMat, screening and relaxations of candidate slabs, 5 runs (at most 128 atoms): from 88 s (1 face) to 12 min (13 faces) on 16 vCPUs, summing to 18 min.", "r²SCAN single point, 18 runs: from 25 s (50 atoms, 6 k-points, cell with vacuum) to 23 min (120 atoms, 36 k-points, cell with vacuum) on 16 vCPUs, summing to 59 min.", "r²SCAN single point, 7 runs: from 10 s (10 atoms, 96 k-points) to 80 s (50 atoms, 6 k-points, cell with vacuum) on 4 vCPUs (AMD EPYC), summing to 3.5 min.", "r²SCAN single point (120 atoms, 9 k-points, cell with vacuum): 20 min on 32 vCPUs (Intel Xeon).", "r²SCAN relaxation in a fixed cell, 6 runs (cell with vacuum): from 3.1 min (70 atoms, 9 k-points, 5 steps) to 8.7 min (80 atoms, 8 k-points, 13 steps) on 16 vCPUs, summing to 35 min.", "r²SCAN single point with band energies, 3 runs (12 k-points, cell with vacuum): from 4.3 min (70 atoms, bands at 29 k-points) to 5.1 min (80 atoms, bands at 22 k-points) on 16 vCPUs (AMD EPYC), summing to 14 min.", "r²SCAN single point with band energies (10 atoms, 4×4×4 k-mesh, bands at 1 k-point): 3 s on 4 vCPUs (AMD EPYC).", "HSE06 single point with band energies (10 atoms, 4×4×4 k-mesh, bands at 2 k-points): 11 s on 16 vCPUs (AMD EPYC).", "HSE06 single point, 3 runs (50 atoms, 6 k-points, cell with vacuum): 6.3 to 10 min each on 16 vCPUs (AMD EPYC), summing to 26 min.", "Together these used 52 vCPU-hours.", "These runs were for 6 cuts of its faces together."]}}